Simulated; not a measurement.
{"formula": "Pb3O4", "space_group": "Pbam", "property": "Seebeck coefficient against doping and temperature", "of": {"carriers": "electrons"}, "method": {"name": "Boltzmann equation at a constant relaxation time, on HSE06's bands with spin–orbit coupling, as our own script fitted them to its levels and r²SCAN's", "program": "The DFT code and BoltzTraP2 26.3.1", "known_error": "In our only tests with gaps over 1 eV in r²SCAN, on three oxides and TiCoSb, whose gaps reach 2.2 eV, it fell short of all 14 measured coefficients, typically by a third. Our checks add no k-points between the lines that a note describes, so a value can occasionally be off by several times what they show, above all where many bands cross near an edge, as in a supercell."}, "notes": ["Each mass is that of one parabolic band with as many electrons and the same conductivity or Seebeck coefficient.", "The values without an axis are for grains of all orientations side by side.", "While one sign of carrier conducts, the coefficient depends on how the relaxation time changes with energy, and not on its length. The second set of values has scattering in proportion to the density of states, which in doped crystals missed measurements by more, nearly always falling short, and sometimes had the wrong sign.", "The highest power factor is sought among the dopings of 10¹⁷ to 10²¹ per cm³ that give the coefficient the carriers' own sign, and leave the Fermi level within 0.5 eV of the gap.", "Doping only moves the Fermi level in the static crystal's bands, which is crude at 10²¹ per cm³. Phonon drag and polarons are left out, and whether the crystal can be so doped or so heated isn't calculated.", "The remaining notes are on the crystal's structure and ground state.", "The gap in r²SCAN is typically 20 to 30% too narrow, by our tests."], "caution": "The crystal's structure or ground state is in some doubt; see the notes after the results.", "structure": {"cell": {"a": 6.951, "b": 9.947, "c": 3.449}, "sites": [["Pb", "2a", 0, 0, 0], ["Pb", "4h", 0.0069, 0.3099, 0.5], ["O", "4g", 0.1494, 0.1907, 0], ["O", "4h", 0.1561, 0.9078, 0.5]], "relaxed_in": "r²SCAN", "starting_structure": "a calculated one from the Materials Project"}, "values": {"net_doping_per_cm3": [1e+18, 1e+19, 1e+20, 1e+21], "seebeck_coefficient_microvolt_per_K": {"300 K": [-465, -270, -105, -29], "600 K": [-558, -361, -177, -56], "900 K": [-615, -418, -227, -80]}, "seebeck_coefficient_with_scattering_by_density_of_states_microvolt_per_K": {"300 K": [-417, -224, -67, 2], "600 K": [-502, -305, -123, -13], "900 K": [-552, -355, -165, -32]}, "seebeck_coefficient_by_axis_microvolt_per_K": {"a": {"300 K": [-465, -270, -105, -30], "600 K": [-558, -361, -177, -57], "900 K": [-615, -418, -228, -80]}, "b": {"300 K": [-461, -267, -101, -12], "600 K": [-549, -352, -166, -27], "900 K": [-598, -400, -208, -43]}, "c": {"300 K": [-468, -274, -109, -39], "600 K": [-567, -370, -186, -71], "900 K": [-630, -433, -243, -99]}}, "conductivity_over_relaxation_time_1e18_per_ohm_m_s": {"300 K": [0.053, 0.53, 5.0, 34], "600 K": [0.049, 0.49, 4.6, 32], "900 K": [0.044, 0.44, 4.2, 31]}, "conductivity_over_relaxation_time_by_axis_1e18_per_ohm_m_s": {"a": {"300 K": [0.045, 0.45, 4.2, 29], "600 K": [0.041, 0.41, 3.9, 28], "900 K": [0.037, 0.37, 3.5, 26]}, "b": {"300 K": [0.06, 0.59, 5.4, 28], "600 K": [0.052, 0.52, 4.8, 25], "900 K": [0.045, 0.44, 4.1, 23]}, "c": {"300 K": [0.055, 0.55, 5.4, 45], "600 K": [0.053, 0.53, 5.2, 44], "900 K": [0.05, 0.5, 4.9, 43]}}, "undoped_seebeck_coefficient_microvolt_per_K": {"900 K": -8}, "undoped_seebeck_coefficient_with_scattering_by_density_of_states_microvolt_per_K": {"900 K": 358}, "undoped_seebeck_coefficient_by_axis_microvolt_per_K": {"a": {"900 K": 235}, "b": {"900 K": -233}, "c": {"900 K": -68}}, "undoped_conductivity_over_relaxation_time_1e18_per_ohm_m_s": {"900 K": 5.8e-05}, "undoped_conductivity_over_relaxation_time_by_axis_1e18_per_ohm_m_s": {"a": {"900 K": 6.1e-05}, "b": {"900 K": 4.9e-05}, "c": {"900 K": 6.4e-05}}, "undoped_carriers_of_each_sign_per_cm3": {"900 K": 650000000000000.0}, "fermi_level_above_the_conduction_band_bottom_eV": {"300 K": [-0.08, -0.01, 0.09, 0.35], "600 K": [-0.21, -0.09, 0.06, 0.34], "900 K": [-0.37, -0.19, 0.01, 0.32]}, "conductivity_mass_in_electron_masses": {"300 K": [0.53, 0.53, 0.56, 0.84], "600 K": [0.58, 0.58, 0.61, 0.87], "900 K": [0.64, 0.64, 0.67, 0.91]}, "seebeck_mass_in_electron_masses": {"300 K": [0.8, 0.8, 0.82, 0.96], "600 K": [0.83, 0.83, 0.84, 0.94], "900 K": [0.86, 0.86, 0.87, 0.93]}, "highest_power_factor_over_relaxation_time_1e10_W_per_m_K2_s": {"300 K": 5.7, "600 K": 15, "900 K": 25}, "doping_at_that_power_factor_per_cm3": {"300 K": 6e+19, "600 K": 2e+20, "900 K": 3e+20}, "seebeck_coefficient_at_that_power_factor_microvolt_per_K": {"300 K": -138, "600 K": -140, "900 K": -149}, "gap_of_these_bands_eV": 1.82}, "ground_state": {"method": "r²SCAN", "program": "dft", "energy_above_hull_meV_per_atom": 35, "magnetic_order": "none"}, "notes_on_the_results": {"notes": ["The bands are r²SCAN's, corrected by a fit to HSE06's own levels at 39 k-points. Near the edges the fit misses a point that is left out of it by about 2 meV, on average.", "The bands have a gap of 1.82 eV, against a gap of 1.30 eV in r²SCAN with spin–orbit coupling.", "Within 0.3 eV of their bottom, the conduction bands have minima at the zone-boundary point k = (0.5, 0, 0) (one valley, shared by 2 bands). Here k is in the reciprocal axes of the conventional cell. Valleys with a barrier of under 15 meV between them count as one. Where two bands cross, the interpolation can make the crossing look like a valley.", "The sums count the calculated bands' states within 1.2 eV of the band edges, with BoltzTraP2's limit on the Fermi function's argument (fd._FD_XMAX) set to 60. For the second set, our script finds the mean squared velocity at each energy in bins of 0.005 meV, on up to eight randomly shifted k-meshes.", "BoltzTraP2 interpolated the bands from 424 k-points that symmetry leaves distinct, and misses further points near the edges by about 1 meV. The crystal's lattice planes lie up to 9.9 Å apart, so each k-point near a band edge was put on a line of 12 across the zone, at right angles to those planes. As a check, the sums were repeated with lines of half as many, and with a Fourier series that is smoother from one line to the next, each time with other random shifts. That changes the given tables of Seebeck coefficients and conductivities by 4% or less, with a coefficient's size taken as at least 86 μV/K and at most 500.", "The undoped values hang on the gap, and the coefficient above all on the assumption that electrons and holes have the same relaxation time. At 900 K the two sets disagree even in its sign, so the bands alone don't settle it. At 900 K they hold only for a perfect crystal, since a real one's defects can outnumber so few carriers. At 300 and 600 K so few carriers cross the gap that they aren't given.", "The remaining notes are on the crystal's structure and ground state.", "The crystal lies 35 meV per atom above another structure of this formula, a measured one (COD 9012124) in space group P4_2/mbc."]}, "run_times": {"this_property": ["r²SCAN+SOC single point with band energies, 9 runs (14 atoms, 40 k-points): from 9 s (bands at 9 k-points) to 76 s (bands at 83 k-points) on 16 vCPUs, summing to 5.3 min.", "Gaussian-process model of a hybrid's correction to the bands, 3 runs: 1 s each on 4 vCPUs (AMD EPYC), summing to 3 s.", "HSE06+SOC single point with band energies, 2 runs (14 atoms, 20 k-points, light settings): 2.3 min (bands at 12 k-points) and 2.4 min (bands at 18 k-points) on 16 vCPUs (AMD EPYC).", "BoltzTraP2, band interpolation and Boltzmann transport, 3 runs (14 atoms, 6 bands): from 10 s (424 irreducible k-points) to 14 s (310 irreducible k-points) on 4 vCPUs (AMD EPYC), summing to 35 s.", "BoltzTraP2, band interpolation and search for valleys (14 atoms, 6 bands, 181 irreducible k-points): 4 s on 4 vCPUs (AMD EPYC).", "Together these used 2.7 vCPU-hours."]}}